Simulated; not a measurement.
{"material": "amorphous Hf₀.₅Zr₀.₅O₁.₇₁N₀.₁₉ on Si", "family": "amorphous insulators on silicon, germanium and other cubic channels", "design": {"channel": "Si", "host": "Hf", "guest": "Zr", "share": 0.5, "nitrogen": 0.1}, "what": "one periodic stack of partly crystallised Hf₀.₅Zr₀.₅O₁.₇₁N₀.₁₉ and Si(001), with two interfaces", "formula": "Hf19Zr19N8O80Si88", "method": "A stack is periodic, with two abrupt interfaces on Si(001), and has no native oxide, interlayer, hydrogen or fixed charge. The insulator has just enough extra anions to take the electrons of the faces' cut bonds. The insulator was melted and quenched between the faces by the learned potential PET-MAD, with every mass set to 25 u, under restraints that keep the channel whole, its back bonds free of anions, the anions apart and the film unpolarised. Then r²SCAN relaxed it for up to about eight steps at one k-point, with the channel's inner planes held, and lined up the two sides by the potentials at their atoms. The insulator's edges are medians over 6 cells of the glass alone, which PET-MAD quenched and r²SCAN relaxed. They are from PBE0 with 1/ε∞ of exact exchange, in one snapshot of PET-MAD's zero-point and 300 K vibrations. The channel's edges are HSE06's at r²SCAN's lattice, with the valence edge raised as spin–orbit coupling raises r²SCAN's. The code is our DFT code, but for the channel's lattice and spin–orbit shift and the glass's ε∞, which are VASP's.", "check_against_measurements": {"summary": "This method failed its check, against internal photoemission from one group on 12 channels and photoemission from seven groups on silicon. Between channels, a change in the insulator's conduction edge over the channel's valence edge was 0.68 eV off (root mean square), where 0.5 was allowed and predicting no change gives 0.70. A change of insulator was 0.69 eV off for electrons, against 0.64, and 0.87 for holes, against 0.92. Without silica, both were about twice as far off as predicting no change. Against internal photoemission, the conduction edges of insulators other than silica lay 0.5 eV too low on silicon, on average, and 0.5 eV too high on germanium. Barriers for holes were 0.7 eV too high on average, and Al₂O₃'s and HfO₂'s on silicon 0.9 to 2.3 eV too high. Nine of the alloy channels weren't compared, SiGe among them. The channel's gap, which the barrier for electrons subtracts, is unchecked, as are the density, the permittivity and the bonds.", "properties": {}}, "caveats": ["The potential feels no long-range field, and it sets where the ions near the interface end up, and so the interface's dipole. Melting eight pairs again in r²SCAN moved their mean barriers by up to 0.7 eV, and the standard errors leave that out.", "A stack has a gap if r²SCAN gives it over 0.3 eV at its one k-point. The others are averaged in, and the mean is unsound if they are the majority.", "By our own rule, a cell is partly crystallised if its cations' strongest Bragg peak is over half a perfect crystal's. Glassy ones have 0.15 to 0.4 of it, and some lie between.", "The hybrid's gaps of these glasses can miss those of real films by about 2 eV either way. Silica's is 9.9 eV against a measured 8.9 (Afanas'ev and Stesmans, 2000)."], "against_photoemission": "This very pair wasn't compared. In the check's Al₂Hf₂O₇ on Si, the insulator's conduction edge over the channel's valence edge is 0.76 eV below one group's measured value, and the barrier for holes is 1.77 eV above one group's measured value. In the check's HfO₂ on Si, the insulator's conduction edge over the channel's valence edge is 0.65 eV below the median of 3 series of measurements (whose values span 0.1 eV), and the barrier for holes is 1.12 eV above the median of 6 series of measurements (whose values span 0.6 eV). In the check's Hf₀.₇Si₀.₃O₂ on Si, the insulator's conduction edge over the channel's valence edge is 0.37 eV below the median of 2 series of measurements (whose values span 0.5 eV), and the barrier for holes is 1.20 eV above the median of 2 series of measurements (whose values span 0.6 eV). In the check's Hf₀.₉Si₀.₁O₂ on Si, the insulator's conduction edge over the channel's valence edge is 0.25 eV below one group's measured value, and the barrier for holes is 0.63 eV above one group's measured value. In the check's ZrO₂ on Si, the insulator's conduction edge over the channel's valence edge is 0.57 eV below the median of 3 series of measurements (whose values span 1.0 eV), and the barrier for holes is 0.30 eV above the median of 3 series of measurements (whose values span 0.6 eV). Nitrogen moves the valence edge, and this design may miss by another amount.", "this_stack": {"electron_barrier_ev": 1.223, "hole_barrier_ev": 2.539, "r2scan_gap_at_one_k_point_ev": 1.198}, "mean_of_all_stacks": {"electron_barrier_ev": 0.899, "hole_barrier_ev": 2.864, "percent_with_a_gap": 100.0}, "partly_crystallised": true, "strongest_bragg_peak_of_the_cations": 0.831, "mean_atom_of_the_channel_faces": {"bonds_to_insulator_anions": 2.125, "bonds_to_insulator_cations": 0.0, "bonds_along_the_face": 0.0, "share_with_under_four_bonds": 0.0}, "largest_force_left_ev_angstrom": 0.094, "quench_ps": 13.8, "structure_from_learned_potential": {"lattice_angstrom": [[10.88, 0.0, 0.0], [0.0, 10.88, 0.0], [0.0, 0.0, 28.98]], "sites_fractional": [["Si", 0.0064, 0.9954, 0.4753], ["Si", 0.275, 0.2896, 0.4645], ["Si", 0.9966, 0.5142, 0.465], ["Si", 0.2109, 0.717, 0.4767], ["Si", 0.4959, 0.0359, 0.473], ["Si", 0.7243, 0.2286, 0.4729], ["Si", 0.4906, 0.5137, 0.472], ["Si", 0.7118, 0.7347, 0.4694], ["Si", 0.1186, 0.3807, 0.4208], ["Si", 0.371, 0.1364, 0.4198], ["Si", 0.1201, 0.8681, 0.4253], ["Si", 0.3631, 0.6292, 0.4243], ["Si", 0.6205, 0.3796, 0.427], ["Si", 0.8767, 0.1233, 0.4278], ["Si", 0.6092, 0.8854, 0.4267], ["Si", 0.8639, 0.6354, 0.4219], ["Si", 0.9959, 0.2473, 0.3768], ["Si", 0.247, 0.9963, 0.3775], ["Si", 0.9976, 0.7516, 0.3755], ["Si", 0.2494, 0.5014, 0.3749], ["Si", 0.5038, 0.2553, 0.3753], ["Si", 0.7487, 0.0002, 0.3787], ["Si", 0.4937, 0.7526, 0.3776], ["Si", 0.7473, 0.4982, 0.3769], ["Si", 0.125, 0.125, 0.3285], ["Si", 0.375, 0.375, 0.3285], ["Si", 0.125, 0.625, 0.3285], ["Si", 0.375, 0.875, 0.3285], ["Si", 0.625, 0.125, 0.3285], ["Si", 0.875, 0.375, 0.3285], ["Si", 0.625, 0.625, 0.3285], ["Si", 0.875, 0.875, 0.3285], ["Si", 0.0, 0.0, 0.2816], ["Si", 0.25, 0.25, 0.2816], ["Si", 0.0, 0.5, 0.2816], ["Si", 0.25, 0.75, 0.2816], ["Si", 0.5, 0.0, 0.2816], ["Si", 0.75, 0.25, 0.2816], ["Si", 0.5, 0.5, 0.2816], ["Si", 0.75, 0.75, 0.2816], ["Si", 0.125, 0.375, 0.2346], ["Si", 0.375, 0.125, 0.2346], ["Si", 0.125, 0.875, 0.2346], ["Si", 0.375, 0.625, 0.2346], ["Si", 0.625, 0.375, 0.2346], ["Si", 0.875, 0.125, 0.2346], ["Si", 0.625, 0.875, 0.2346], ["Si", 0.875, 0.625, 0.2346], ["Si", 0.0, 0.25, 0.1877], ["Si", 0.25, 0.0, 0.1877], ["Si", 0.0, 0.75, 0.1877], ["Si", 0.25, 0.5, 0.1877], ["Si", 0.5, 0.25, 0.1877], ["Si", 0.75, 0.0, 0.1877], ["Si", 0.5, 0.75, 0.1877], ["Si", 0.75, 0.5, 0.1877], ["Si", 0.125, 0.125, 0.1408], ["Si", 0.375, 0.375, 0.1408], ["Si", 0.125, 0.625, 0.1408], ["Si", 0.375, 0.875, 0.1408], ["Si", 0.625, 0.125, 0.1408], ["Si", 0.875, 0.375, 0.1408], ["Si", 0.625, 0.625, 0.1408], ["Si", 0.875, 0.875, 0.1408], ["Si", 0.0007, 0.9996, 0.091], ["Si", 0.2498, 0.2481, 0.0919], ["Si", 0.9993, 0.498, 0.0939], ["Si", 0.2471, 0.753, 0.0943], ["Si", 0.5012, 0.9973, 0.0944], ["Si", 0.7497, 0.2515, 0.0936], ["Si", 0.4989, 0.4964, 0.093], ["Si", 0.7529, 0.75, 0.0922], ["Si", 0.1177, 0.3714, 0.0462], ["Si", 0.3747, 0.1146, 0.0462], ["Si", 0.1284, 0.8722, 0.0427], ["Si", 0.3692, 0.6253, 0.0493], ["Si", 0.6236, 0.3694, 0.0445], ["Si", 0.8751, 0.1315, 0.0459], ["Si", 0.6216, 0.8725, 0.046], ["Si", 0.8771, 0.6187, 0.0447], ["Si", 0.9917, 0.2571, 0.9945], ["Si", 0.2833, 0.9663, 0.9961], ["Si", 0.0246, 0.7199, 0.999], ["Si", 0.2319, 0.5132, 0.0038], ["Si", 0.5141, 0.2219, 0.0002], ["Si", 0.7357, 0.0151, 0.0027], ["Si", 0.5023, 0.7334, 0.0009], ["Si", 0.7202, 0.5242, 0.9996], ["O", 0.9804, 0.7585, 0.9469], ["O", 0.2096, 0.4798, 0.5874], ["Hf", 0.6119, 0.6111, 0.8938], ["O", 0.7008, 0.5023, 0.5835], ["Zr", 0.1041, 0.3847, 0.8309], ["N", 0.2725, 0.233, 0.6053], ["O", 0.2295, 0.8048, 0.7076], ["Hf", 0.8627, 0.3985, 0.566], ["O", 0.4939, 0.7039, 0.943], ["O", 0.7252, 0.768, 0.5257], ["O", 0.2404, 0.2788, 0.698], ["O", 0.758, 0.738, 0.611], ["O", 0.0167, 0.2843, 0.7707], ["Zr", 0.1234, 0.8797, 0.8214], ["O", 0.9964, 0.2969, 0.5893], ["Hf", 0.3923, 0.8399, 0.9072], ["O", 0.4973, 0.2446, 0.7703], ["O", 0.9992, 0.999, 0.875], ["O", 0.5468, 0.4793, 0.7776], ["Hf", 0.8795, 0.8613, 0.7339], ["O", 0.7594, 0.2651, 0.5269], ["Hf", 0.3537, 0.3721, 0.9032], ["O", 0.7298, 0.5129, 0.9424], ["O", 0.5171, 0.7681, 0.6039], ["O", 0.9103, 0.3472, 0.9615], ["O", 0.005, 0.7347, 0.6803], ["O", 0.2095, 0.9598, 0.5978], ["Zr", 0.389, 0.8931, 0.7468], ["O", 0.9082, 0.9238, 0.5075], ["O", 0.9175, 0.4433, 0.5038], ["O", 0.3015, 0.5568, 0.7107], ["O", 0.478, 0.2328, 0.8578], ["O", 0.2739, 0.0712, 0.7607], ["O", 0.3791, 0.3928, 0.481], ["Hf", 0.8344, 0.1287, 0.6585], ["O", 0.7705, 0.7305, 0.705], ["O", 0.2573, 0.0, 0.9416], ["O", 0.22, 0.5041, 0.8755], ["O", 0.481, 0.3124, 0.6795], ["O", 0.9978, 0.7572, 0.8593], ["Zr", 0.5789, 0.9268, 0.646], ["O", 0.5441, 0.7698, 0.7677], ["Hf", 0.655, 0.6267, 0.7468], ["Hf", 0.8461, 0.3906, 0.8981], ["O", 0.415, 0.0234, 0.52], ["O", 0.2434, 0.0184, 0.8498], ["O", 0.3019, 0.449, 0.9618], ["Hf", 0.1241, 0.6445, 0.7255], ["N", 0.7532, 0.016, 0.5983], ["Zr", 0.872, 0.6294, 0.6475], ["N", 0.2491, 0.7499, 0.5303], ["Hf", 0.8697, 0.8704, 0.9031], ["O", 0.7606, 0.229, 0.7112], ["Zr", 0.3579, 0.386, 0.5607], ["Zr", 0.4013, 0.4022, 0.7369], ["O", 0.9713, 0.9826, 0.6877], ["Hf", 0.1057, 0.6344, 0.9001], ["O", 0.6297, 0.1158, 0.9808], ["Zr", 0.6325, 0.1095, 0.7467], ["O", 0.7266, 0.2167, 0.8017], ["O", 0.7352, 0.7538, 0.8879], ["Hf", 0.3569, 0.1613, 0.6629], ["O", 0.5069, 0.7464, 0.8594], ["Hf", 0.6047, 0.3516, 0.8263], ["O", 0.4962, 0.4677, 0.8768], ["Zr", 0.2523, 0.0769, 0.5512], ["O", 0.0348, 0.4922, 0.6877], ["Hf", 0.1325, 0.878, 0.6522], ["Zr", 0.8454, 0.868, 0.5695], ["Zr", 0.1014, 0.133, 0.7261], ["O", 0.4995, 0.0699, 0.6141], ["Zr", 0.9082, 0.3748, 0.7207], ["N", 0.222, 0.2567, 0.8697], ["O", 0.3853, 0.8568, 0.982], ["O", 0.7036, 0.2676, 0.8892], ["O", 0.0095, 0.805, 0.5945], ["O", 0.0758, 0.1688, 0.9626], ["O", 0.282, 0.3454, 0.7884], ["O", 0.6116, 0.6255, 0.4825], ["O", 0.2767, 0.8198, 0.7942], ["O", 0.1119, 0.0578, 0.507], ["O", 0.7375, 0.264, 0.6184], ["Hf", 0.1364, 0.6591, 0.5713], ["O", 0.805, 0.955, 0.9587], ["O", 0.4705, 0.5327, 0.5298], ["O", 0.1299, 0.6129, 0.9766], ["N", 0.0127, 0.7671, 0.7699], ["O", 0.553, 0.5577, 0.6919], ["O", 0.9571, 0.5533, 0.5913], ["O", 0.7829, 0.472, 0.6699], ["O", 0.519, 0.9969, 0.7931], ["O", 0.0187, 0.0289, 0.7834], ["O", 0.7617, 0.9909, 0.8616], ["O", 0.511, 0.9758, 0.8924], ["Zr", 0.3965, 0.6602, 0.6568], ["O", 0.5219, 0.3074, 0.5823], ["Hf", 0.6057, 0.418, 0.641], ["O", 0.713, 0.0007, 0.6889], ["Zr", 0.6294, 0.8613, 0.8256], ["N", 0.9767, 0.5106, 0.8682], ["O", 0.7732, 0.9875, 0.7731], ["O", 0.077, 0.5354, 0.7826], ["O", 0.2508, 0.2558, 0.5189], ["O", 0.0951, 0.6094, 0.491], ["Zr", 0.875, 0.107, 0.8239], ["Hf", 0.5751, 0.1444, 0.9089], ["Hf", 0.5988, 0.6464, 0.5622], ["O", 0.2109, 0.0424, 0.6783], ["O", 0.4661, 0.8143, 0.686], ["O", 0.4823, 0.042, 0.7025], ["O", 0.9559, 0.2567, 0.8616], ["O", 0.4631, 0.5253, 0.6136], ["N", 0.4577, 0.2489, 0.947], ["N", 0.9916, 0.2337, 0.6783], ["Hf", 0.9192, 0.6258, 0.8096], ["O", 0.2278, 0.7099, 0.6286], ["O", 0.8196, 0.5175, 0.7627], ["Zr", 0.1258, 0.3396, 0.6351], ["O", 0.6144, 0.1247, 0.4936], ["Zr", 0.1413, 0.1079, 0.9013], ["Zr", 0.636, 0.1575, 0.5723], ["Zr", 0.3367, 0.169, 0.8137], ["O", 0.2259, 0.7738, 0.8877], ["O", 0.6182, 0.63, 0.007], ["O", 0.7636, 0.7403, 0.7972], ["O", 0.7217, 0.4928, 0.8524]]}, "structure_after_r2scan": {"lattice_angstrom": [[10.88, 0.0, 0.0], [0.0, 10.88, 0.0], [0.0, 0.0, 28.98]], "sites_fractional": [["Si", 0.0025, 0.9934, 0.4713], ["Si", 0.2716, 0.2828, 0.461], ["Si", 0.001, 0.5132, 0.465], ["Si", 0.2112, 0.7208, 0.4751], ["Si", 0.4961, 0.0364, 0.4714], ["Si", 0.7222, 0.2348, 0.4708], ["Si", 0.4827, 0.51, 0.4698], ["Si", 0.7099, 0.7346, 0.4728], ["Si", 0.1175, 0.3803, 0.4193], ["Si", 0.3711, 0.1323, 0.4177], ["Si", 0.1201, 0.8679, 0.4238], ["Si", 0.3601, 0.6309, 0.4235], ["Si", 0.6185, 0.382, 0.4256], ["Si", 0.8738, 0.1264, 0.4272], ["Si", 0.6116, 0.8843, 0.4277], ["Si", 0.862, 0.634, 0.4244], ["Si", 0.9951, 0.247, 0.3759], ["Si", 0.2461, 0.9945, 0.3759], ["Si", 0.9952, 0.7492, 0.3756], ["Si", 0.2493, 0.5013, 0.3741], ["Si", 0.5034, 0.2551, 0.3743], ["Si", 0.7481, 0.0, 0.3784], ["Si", 0.4949, 0.7523, 0.3776], ["Si", 0.7481, 0.4995, 0.3766], ["Si", 0.125, 0.125, 0.3285], ["Si", 0.375, 0.375, 0.3285], ["Si", 0.125, 0.625, 0.3285], ["Si", 0.375, 0.875, 0.3285], ["Si", 0.625, 0.125, 0.3285], ["Si", 0.875, 0.375, 0.3285], ["Si", 0.625, 0.625, 0.3285], ["Si", 0.875, 0.875, 0.3285], ["Si", 0.0, 0.0, 0.2816], ["Si", 0.25, 0.25, 0.2816], ["Si", 0.0, 0.5, 0.2816], ["Si", 0.25, 0.75, 0.2816], ["Si", 0.5, 0.0, 0.2816], ["Si", 0.75, 0.25, 0.2816], ["Si", 0.5, 0.5, 0.2816], ["Si", 0.75, 0.75, 0.2816], ["Si", 0.125, 0.375, 0.2346], ["Si", 0.375, 0.125, 0.2346], ["Si", 0.125, 0.875, 0.2346], ["Si", 0.375, 0.625, 0.2346], ["Si", 0.625, 0.375, 0.2346], ["Si", 0.875, 0.125, 0.2346], ["Si", 0.625, 0.875, 0.2346], ["Si", 0.875, 0.625, 0.2346], ["Si", 0.0, 0.25, 0.1877], ["Si", 0.25, 0.0, 0.1877], ["Si", 0.0, 0.75, 0.1877], ["Si", 0.25, 0.5, 0.1877], ["Si", 0.5, 0.25, 0.1877], ["Si", 0.75, 0.0, 0.1877], ["Si", 0.5, 0.75, 0.1877], ["Si", 0.75, 0.5, 0.1877], ["Si", 0.125, 0.125, 0.1408], ["Si", 0.375, 0.375, 0.1408], ["Si", 0.125, 0.625, 0.1408], ["Si", 0.375, 0.875, 0.1408], ["Si", 0.625, 0.125, 0.1408], ["Si", 0.875, 0.375, 0.1408], ["Si", 0.625, 0.625, 0.1408], ["Si", 0.875, 0.875, 0.1408], ["Si", 0.0053, 0.9972, 0.0914], ["Si", 0.2543, 0.2448, 0.0923], ["Si", 0.0035, 0.4957, 0.0941], ["Si", 0.2516, 0.7498, 0.0946], ["Si", 0.505, 0.995, 0.0941], ["Si", 0.7552, 0.2468, 0.0937], ["Si", 0.5033, 0.4941, 0.0933], ["Si", 0.7566, 0.7475, 0.0924], ["Si", 0.127, 0.3715, 0.0468], ["Si", 0.3813, 0.1145, 0.0453], ["Si", 0.1366, 0.8722, 0.0429], ["Si", 0.3783, 0.6262, 0.0495], ["Si", 0.6322, 0.3688, 0.0454], ["Si", 0.8835, 0.1283, 0.0453], ["Si", 0.6297, 0.8719, 0.0458], ["Si", 0.8847, 0.6188, 0.0447], ["Si", 0.0032, 0.257, 0.9961], ["Si", 0.2944, 0.9624, 0.996], ["Si", 0.0337, 0.7206, 0.9997], ["Si", 0.2431, 0.513, 0.0048], ["Si", 0.5262, 0.222, 0.0014], ["Si", 0.7462, 0.0112, 0.0017], ["Si", 0.5134, 0.732, 0.0008], ["Si", 0.7299, 0.5226, 0.0002], ["O", 0.9949, 0.7616, 0.9472], ["O", 0.2063, 0.468, 0.5849], ["Hf", 0.6347, 0.6108, 0.8925], ["O", 0.6972, 0.5191, 0.5779], ["Zr", 0.1325, 0.3872, 0.8369], ["N", 0.2768, 0.2205, 0.6017], ["O", 0.2796, 0.7773, 0.7031], ["Hf", 0.8593, 0.4103, 0.567], ["O", 0.5173, 0.7059, 0.9425], ["O", 0.7236, 0.7674, 0.5295], ["O", 0.2505, 0.2535, 0.6933], ["O", 0.7613, 0.7977, 0.621], ["O", 0.0365, 0.2375, 0.7741], ["Zr", 0.1671, 0.8703, 0.8243], ["O", 0.9692, 0.2894, 0.5999], ["Hf", 0.4197, 0.8415, 0.9062], ["O", 0.5243, 0.2409, 0.7708], ["O", 0.0177, 0.0051, 0.8765], ["O", 0.5882, 0.467, 0.7736], ["Hf", 0.9341, 0.8544, 0.7437], ["O", 0.7554, 0.28, 0.5236], ["Hf", 0.3806, 0.3777, 0.9048], ["O", 0.7431, 0.5139, 0.943], ["O", 0.519, 0.7753, 0.6053], ["O", 0.9219, 0.3488, 0.9635], ["O", 0.0433, 0.7117, 0.679], ["O", 0.1844, 0.9689, 0.5986], ["Zr", 0.397, 0.9215, 0.7362], ["O", 0.9057, 0.9098, 0.5004], ["O", 0.9335, 0.4402, 0.5063], ["O", 0.3164, 0.5381, 0.7114], ["O", 0.506, 0.2329, 0.8578], ["O", 0.3001, 0.0823, 0.7612], ["O", 0.3789, 0.382, 0.4779], ["Hf", 0.8487, 0.1713, 0.6491], ["O", 0.8159, 0.7395, 0.7086], ["O", 0.2655, 0.9999, 0.9423], ["O", 0.2424, 0.5096, 0.8747], ["O", 0.4927, 0.316, 0.6768], ["O", 0.0257, 0.7572, 0.8611], ["Zr", 0.6142, 0.9288, 0.6444], ["O", 0.6177, 0.7261, 0.7721], ["Hf", 0.6966, 0.5995, 0.7339], ["Hf", 0.8694, 0.3911, 0.899], ["O", 0.413, 0.0205, 0.5178], ["O", 0.2617, 0.0271, 0.85], ["O", 0.3141, 0.4552, 0.9614], ["Hf", 0.1477, 0.6109, 0.7241], ["N", 0.7768, 0.046, 0.5895], ["Zr", 0.8821, 0.6677, 0.6445], ["N", 0.2458, 0.7546, 0.5293], ["Hf", 0.8878, 0.8728, 0.9002], ["O", 0.7873, 0.2644, 0.7068], ["Zr", 0.3474, 0.3725, 0.5566], ["Zr", 0.4368, 0.4038, 0.7374], ["O", 0.0394, 0.956, 0.695], ["Hf", 0.1262, 0.6393, 0.9025], ["O", 0.6403, 0.1164, 0.9824], ["Zr", 0.6671, 0.1131, 0.7434], ["O", 0.7622, 0.224, 0.7988], ["O", 0.7616, 0.7471, 0.8835], ["Hf", 0.385, 0.1607, 0.6581], ["O", 0.5316, 0.7522, 0.8594], ["Hf", 0.6364, 0.3471, 0.8253], ["O", 0.52, 0.4701, 0.8745], ["Zr", 0.2469, 0.0686, 0.5488], ["O", 0.0616, 0.4596, 0.6881], ["Hf", 0.1621, 0.8624, 0.653], ["Zr", 0.8526, 0.8834, 0.5661], ["Zr", 0.1298, 0.1098, 0.7253], ["O", 0.5185, 0.0646, 0.61], ["Zr", 0.9475, 0.3564, 0.7312], ["N", 0.252, 0.2613, 0.8726], ["O", 0.3975, 0.8539, 0.9811], ["O", 0.7309, 0.2656, 0.8884], ["O", 0.004, 0.7918, 0.5953], ["O", 0.0897, 0.1724, 0.9636], ["O", 0.3085, 0.3476, 0.7888], ["O", 0.6014, 0.6295, 0.4838], ["O", 0.319, 0.8414, 0.7907], ["O", 0.1022, 0.0533, 0.5064], ["O", 0.7309, 0.2906, 0.6148], ["Hf", 0.1417, 0.6536, 0.5707], ["O", 0.8076, 0.9555, 0.9548], ["O", 0.4528, 0.5288, 0.5267], ["O", 0.1406, 0.614, 0.9783], ["N", 0.0693, 0.7364, 0.7721], ["O", 0.5461, 0.5509, 0.6934], ["O", 0.9553, 0.5547, 0.5926], ["O", 0.7659, 0.5254, 0.6664], ["O", 0.5652, 0.9793, 0.7821], ["O", 0.0503, 0.9939, 0.7853], ["O", 0.787, 0.9874, 0.8557], ["O", 0.5237, 0.9865, 0.8951], ["Zr", 0.4152, 0.6773, 0.6609], ["O", 0.5159, 0.3133, 0.5804], ["Hf", 0.6059, 0.4339, 0.6371], ["O", 0.7427, 0.035, 0.681], ["Zr", 0.6615, 0.8464, 0.8191], ["N", 0.0032, 0.5144, 0.871], ["O", 0.8216, 0.0089, 0.7653], ["O", 0.0809, 0.4935, 0.7787], ["O", 0.2435, 0.2464, 0.5152], ["O", 0.1017, 0.6086, 0.4892], ["Zr", 0.9089, 0.1026, 0.8208], ["Hf", 0.5981, 0.1479, 0.91], ["Hf", 0.5723, 0.6448, 0.5593], ["O", 0.2786, 0.0062, 0.6809], ["O", 0.5145, 0.8208, 0.6906], ["O", 0.5148, 0.0585, 0.6989], ["O", 0.9873, 0.2626, 0.8644], ["O", 0.4708, 0.5432, 0.6113], ["N", 0.4805, 0.2567, 0.9473], ["N", 0.0151, 0.2121, 0.6816], ["Hf", 0.9484, 0.6238, 0.8113], ["O", 0.248, 0.7039, 0.6234], ["O", 0.8485, 0.5126, 0.7616], ["Zr", 0.1306, 0.3223, 0.6382], ["O", 0.6123, 0.1306, 0.4915], ["Zr", 0.1579, 0.1139, 0.9025], ["Zr", 0.6373, 0.1672, 0.5684], ["Zr", 0.3598, 0.1791, 0.8155], ["O", 0.2529, 0.7743, 0.8852], ["O", 0.6254, 0.6255, 0.0084], ["O", 0.8391, 0.7747, 0.7991], ["O", 0.7505, 0.4919, 0.8522]]}, "definitions": "The barrier for holes is the channel's valence edge less the insulator's, and that for electrons is the insulator's conduction edge less the channel's. By our own rule, the glass's valence edge passes over one filled level for every 20 anions, which in oxides usually puts it 0.2 to 0.7 eV under the highest, and with nitrogen can put it further. Its conduction edge passes over up to as many empty levels that are spread over fewer than ten atoms.", "run_times": ["r²SCAN and HSE06 on the channel's crystal in our DFT code (8 atoms): 26 s on 16 vCPUs (Intel Xeon).", "melt, quench and vibrations of the glass with PET-MAD, 6 runs (99 atoms): 913 to 2,389 s each on 4 vCPUs (AMD EPYC, Intel Xeon).", "r²SCAN relaxation of the glass in our DFT code, 6 runs (99 atoms): 178 to 610 s each on 16 vCPUs (Intel Xeon).", "levels of the glass in our DFT code, once with HSE06 and twice with dielectric-dependent PBE0, 6 runs (99 atoms): 324 to 1,142 s each on 16 vCPUs (AMD EPYC, Intel Xeon).", "melt and quench of the insulator on the channel with PET-MAD, 10 runs (214 atoms): 568 to 1,308 s each on 16 vCPUs (AMD EPYC, Intel Xeon).", "r²SCAN relaxation of the stack in our DFT code, 10 runs (214 atoms): 130 to 380 s each on 16 vCPUs (AMD EPYC, Intel Xeon)."]}